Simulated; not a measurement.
{"formula": "La2NiRhO6", "space_group": "C2/m", "property": "electric field gradients and quadrupole couplings", "method": {"name": "r²SCAN+U (U = 2.4 eV on Ni)", "program": "our DFT code", "known_error": "In our tests on 74 crystals, none a known magnet or with a U, 83 quadrupole couplings lay typically 10% from the measured ones, but small ones can be far off, and in four salts with nearly degenerate d orbitals Fe's Mössbauer splittings were mostly 1.6 to 3 times too large."}, "notes": ["The gradients are for atoms at rest. Vzz is the tensor's principal value of largest size. A coupling is the size of eQVzz/h, for the isotope's tabulated quadrupole moment Q (Stone, IAEA, INDC(NDS)-0833, 2021). A site's number counts its element's sites in the structure's order.", "The gradient at Ni is less sure than the known error says. In our repeats of gradients over 0.3 × 10²¹ V/m² that passed our other checks, our DFT code's and VASP's sizes differed by over a quarter at 17 of 48 sites of Ni and 12 of 44 of Ir, against 4% of all others.", "The gradients are those of the magnetic state, whose order, uneven filling of the orbitals or slight distortion can give a site a gradient or an asymmetry that the structure's symmetry forbids. Where it makes a site's atoms differ, the largest is given. An NQR line leaves out the hyperfine field of that order, which would split it.", "The remaining notes are on the crystal's structure and ground state.", "r²SCAN+U can choose the wrong magnetic order, or give one to a crystal that really has none."], "caution": "Some of these results are doubtful; see the notes after them.", "values": {"sites": {"La": {"Vzz_1e21_V_per_m2": 14.0, "asymmetry": 0.93, "Vzz_axis": "at 89° to its shortest bond (to O)", "isotope": "139La", "quadrupole_coupling_size_MHz": 69.6, "highest_NQR_line_MHz": 13.5}, "Ni": {"Vzz_1e21_V_per_m2": 0.23, "asymmetry": 0.41, "isotope": "61Ni", "quadrupole_coupling_size_MHz": 0.907, "highest_NQR_line_MHz": 0.466}, "Rh": {"Vzz_1e21_V_per_m2": -17.0, "asymmetry": 0.02}, "O1": {"Vzz_1e21_V_per_m2": 9.78, "asymmetry": 0.09, "isotope": "17O", "quadrupole_coupling_size_MHz": 6.06, "highest_NQR_line_MHz": 1.81}, "O2": {"Vzz_1e21_V_per_m2": 8.12, "asymmetry": 0.44, "isotope": "17O", "quadrupole_coupling_size_MHz": 5.02, "highest_NQR_line_MHz": 1.46}}}, "structure": {"cell": {"a": 9.726, "b": 5.463, "c": 5.611, "beta": 124.9}, "sites": [["La", "4i", 0.2508, 0, 0.7438], ["Ni", "2a", 0, 0, 0], ["Rh", "2d", 0, 0.5, 0.5], ["O", "4i", 0.2513, 0, 0.1627], ["O", "8j", 0.0512, 0.2509, 0.307]], "relaxed_in": "r²SCAN+U (U = 2.4 eV on Ni)", "starting_structure": "a calculated one from the Alexandria database"}, "ground_state": {"method": "r²SCAN+U", "program": "our DFT code", "energy_above_hull_meV_per_atom": 10, "magnetic_order": "ferromagnetic"}, "notes_on_the_results": {"notes": ["At Ni, Rh, O1 and O2, a coarser mesh of k-points may change the gradient by up to a quarter, or by 0.04 × 10²¹ V/m² where it is small.", "Where the asymmetry is near 1, Vzz's sign and axis say little.", "The remaining notes are on the crystal's structure and ground state.", "The crystal lies 10 meV per atom above another structure of this formula, one from the Materials Project in space group P2_1/c.", "The electrons with a U may settle in several states, and this is the lowest that a search found in this cell.", "The crystal comes out as a metal with its U, which suits insulators: a U favours moments, and an order of charges or orbitals that would open a gap can be missed.", "The ground state leaves out spin–orbit coupling, which is strong on Rh, and can change or remove the moments, and with them the order and any gap."]}, "run_times": {"this_property": ["Our DFT code, r²SCAN+U single point with electric field gradients, 2 runs (10 atoms, spin-polarised): 2.1 min (1,536 k-points) and 3.3 min (15×15×15 k-mesh) on 16 vCPUs (Intel Xeon)."]}}